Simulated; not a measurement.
{"formula": "HfCl4", "space_group": "P2/c", "property": "lattice thermal conductivity", "of": {"temperature_K": 600}, "method": {"name": "the phonons' Boltzmann equation with three-phonon, four-phonon and isotope scattering, and wave-like tunnelling between branches, on forces from r²SCAN+rVV10", "program": "The DFT code, phono3py 4.13 and FourPhonon 1.3, with our own scripts for the force constants", "known_error": "In our tests near 300 K, some in PBEsol, crystals that were too anharmonic for this method or had imaginary modes came out at 0.3 to 4 times the measured value."}, "notes": ["An element's sites are numbered in the order in which the structure lists them.", "Wavevectors q are in the reciprocal axes of the conventional cell.", "The values leave out spin–orbit coupling.", "The remaining notes are on the crystal's structure and ground state.", "The gap of a halide in r²SCAN+rVV10 is typically 25 to 35% too narrow, by our tests."], "caution": "Some of these results are doubtful; see the notes after them.", "structure": {"cell": {"a": 6.282, "b": 7.313, "c": 6.172, "beta": 108.92}, "sites": [["Hf", "2e", 0, 0.1646, 0.25], ["Cl", "4g", 0.2292, 0.1094, 0.9966], ["Cl", "4g", 0.2557, 0.3661, 0.4829]], "relaxed_in": "r²SCAN+rVV10", "starting_structure": "a measured one from the Crystallography Open Database"}, "values": {"conductivity_W_per_m_K": null}, "ground_state": {"method": "r²SCAN+rVV10", "program": "dft", "energy_above_hull_meV_per_atom": 0, "magnetic_order": "none"}, "notes_on_the_results": {"notes": ["The conductivity isn't settled, since at 600 K the calculated widths of its phonons are on average 9.6% of their frequencies, and we trust this perturbation theory only up to 8%. Without four-phonon scattering, whose calculated rates are unsure once they are so high, the mean width would be 4.8%. The fitted force constants give no imaginary phonon.", "Much of the heat would pass by tunnelling between modes, which this method overestimates in a crystal of weakly bound layers, chains or molecules. The solution itself came to 0.39 W/(m K), as a mean over directions. That and the figures below may be far off, and count as no values. In our tests, crystals that were too anharmonic mostly came out at 0.4 to 0.9 times their measured conductivities, but CuI at 4 times. The force constants were fitted to the forces in 142 randomly displaced supercells, with Born charges found by perturbation theory with r²SCAN.", "By direction, the solution came to 0.30 W/(m K) along a, 0.32 along b and 0.58 along c, and its principal values are 0.27, 0.32 and 0.58. The lowest lies 2° from the normal to b and c. The lowest isn't settled, since much of it is tunnelling between modes, which this method overestimates across weakly bound layers or chains. The middle principal value, 0.32, may be too high, since 43% of it is tunnelling between modes, which this method overestimates across weakly bound chains or molecules.", "The heat capacity is 1.51 MJ/(m³ K). In displacements as large as classical thermal motion's, the cubic forces are 27% of the harmonic ones. The strongest bonds set that figure, which says little of a loosely held atom. Over all the modes, most of which carry little heat, the phonons' widths are on average 9.6% of their frequencies, and would be 4.8% without four-phonon scattering. Four-phonon collisions make 32% of the scattering of those that carry the heat.", "Half of the heat is carried by phonons below 26 cm⁻¹, and nine tenths below 111, in a spectrum that reaches 398 and whose widest gap runs from 307 to 366. Half is carried by free paths of over 5.2 nm, in modes that hold 1.2% of the heat capacity. Half is carried by phonons that are faster than 1.5 km/s, and half by those that live longer than 3.4 ps. These medians follow whichever modes still carry the heat, so more scattering can raise them.", "By frequency, in steps of 50 cm⁻¹ from zero, the shares of the heat are 84, 4, 4, 1, 1 and 4%, with 2% above 300. By branch, counted from the lowest at each wavevector, the first 6 carry 28, 30, 25, 1, 1 and 0%, and the other 24 together 15%.", "These are the 8 modes with the largest shares of the heat on this mesh of 891 wavevectors, each with its number of equivalent wavevectors, its frequency, speed and lifetime, and their joint share: branch 3 at q = (1/9, 0, −1/11), ×2, 16 cm⁻¹, 2.8 km/s, 15 ps, 3.1%; branch 3 at q = (0, 0, 1/11), ×2, 16 cm⁻¹, 3.1 km/s, 11 ps, 2.5%; branch 3 at q = (0, 1/9, 1/11), ×4, 20 cm⁻¹, 2.9 km/s, 6.4 ps, 2.1%; branch 1 at q = (1/9, 1/9, 0), ×4, 11 cm⁻¹, 1.9 km/s, 11 ps, 1.7%; branch 3 at q = (0, 1/9, 0), ×2, 12 cm⁻¹, 2.2 km/s, 14 ps, 1.5%; branch 3 at q = (1/9, 1/9, −1/11), ×4, 21 cm⁻¹, 2.6 km/s, 4.8 ps, 1.4%; branch 2 at q = (1/9, 0, −1/11), ×2, 12 cm⁻¹, 2.0 km/s, 12 ps, 1.2%; branch 3 at q = (1/9, 0, 0), ×2, 15 cm⁻¹, 2.3 km/s, 7.8 ps, 1.2%. The modes nearest Γ also stand for the longer waves that the mesh misses, so their shares, and those of the lowest frequencies, depend on the mesh. The four-phonon rates are sampled at random, so the lifetime and share of a mode that is scattered mostly that way can be far off.", "It would be 39% higher without four-phonon scattering, 1% higher with one isotope of each element, and 1% lower by relaxation times, which treat every collision as resisting the flow. Tunnelling between modes gives 33% of it, or 0.13 W/(m K), which is left out of the shares of the heat above. Our own correction for the longest sound waves, which phono3py's mesh samples poorly, gives 7% of the conductivity. In grains of 100 nm, whose walls scatter every phonon, it is 0.37 W/(m K), or 95% as much. That includes 0.13 W/(m K) of tunnelling, which was calculated again with the walls' scattering added to the modes' widths. Of the heat in those grains, tunnelling aside, half is carried below 27 cm⁻¹ and nine tenths below 121, and the lowest three branches carry 81%. Tunnelling isn't calculated again for the mean values without four-phonon scattering and with one isotope of each element, but is held at 0.13 W/(m K).", "By the fitted force constants, the lowest optical mode at Γ is 43 cm⁻¹, with 59% of its kinetic energy on Cl (44% on Cl2 and 15% on Cl1) and 41% on Hf; and the lowest mode of the waves that double the cell, at q = (1/2, 0, 0), is 19 cm⁻¹, moving the atoms mostly along c, with 59% of its kinetic energy on Hf and 41% on Cl (22% on Cl1 and 19% on Cl2). Under 40 cm⁻¹ the fit can be off by tens of cm⁻¹, and can hide a weak instability. A mode can be low because its atoms are heavy, so these shares needn't show which atom is held most loosely.", "At 600 K its phonons are strongly damped. Heat then also shifts their frequencies, which is left out, and can change the value by a third or more.", "A separate calculation of its harmonic spectrum, by frozen waves, found no imaginary mode at its own wavevectors."]}, "run_times": {"this_property": ["Drawing of randomly displaced supercells: 2 s on 4 vCPUs (Intel Xeon).", "r²SCAN+rVV10 single point, 110 runs: from 5 s (40 atoms, 4 k-points) to 27 s (40 atoms, 2×2×2 k-mesh) on 16 vCPUs, summing to 17 min.", "r²SCAN+rVV10 single point, 36 runs: from 9 s (30 atoms, 4 k-points) to 20 s (50 atoms, 2 k-points) on 4 vCPUs (AMD EPYC), summing to 7.8 min.", "r²SCAN DFPT permittivity and Born charges with their ground state (10 atoms, 40 k-points, further k-points of its own for the field's response): 9 s on 16 vCPUs (AMD EPYC).", "phono3py and FourPhonon, phonon Boltzmann transport with three-phonon scattering and randomly sampled four-phonon processes, after a fit of force constants to given forces (10 atoms, 891 three-phonon q-points): 5.9 min on 16 vCPUs (AMD EPYC).", "Together these used 6.7 vCPU-hours."]}}